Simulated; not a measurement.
{"formula": "HfTi2Pd4Sb4", "space_group": "I-42m", "property": "orbital make-up of the electronic states", "method": {"name": "r²SCAN, with Löwdin's projections of the states", "program": "our DFT code", "known_error": "In our tests on 61 crystals, our DFT code and VASP agreed within 0.05 eV on a centre and 1 point on a share nine times in ten, but another choice of orbitals often changes a share by 10 to 60% of itself, and typically moves a centre by 0.1 eV, or by 0.3 for an early metal's d and 0.7 for a metal's p."}, "notes": ["Our DFT code projects the states on free atoms' orbitals, made orthogonal by Löwdin's method, and our own script averages over energy, so counts and shares are approximate.", "A shell's centre is the mean energy of the middle 80% of its filled states, over all its element's atoms, and its marks are the means around their 10% and 90% points. Its count includes its share of the bonds, so a formally empty shell has one too.", "Energies are from the valence-band top, and states are counted down to −12 eV, or −17 for Hf 5d, Ti 3d, Sb 5s and Sb 5p. A shell may have gaps between its marks, so its centre is a mean and needn't be a level. Weight in a distant band can pull a mark far out, and the centre too.", "The shares of the highest filled and the lowest empty state are means over any states that are degenerate with them. Those within 0.3 eV can differ, since a flatter band nearby can outweigh that state.", "The rest of the states lies in shells that aren't named, such as most elements' outer s, or in no orbital, as between the atoms. Most metals' empty p shells aren't projected on, so their neighbours' counts and shares take in part of that weight.", "These states are calculated without spin–orbit coupling, which would split Hf 5d and Sb 5p."], "caution": "The crystal's structure or ground state is in some doubt; see the notes after the results.", "values": {"filled_shells": {"Hf 5d": {"electrons_per_atom": 2.9, "centre_eV": -2.55, "lower_mark_eV": -6.7, "upper_mark_eV": -0.4}, "Ti 3d": {"electrons_per_atom": 2.8, "centre_eV": -1.78, "lower_mark_eV": -4.8, "upper_mark_eV": -0.3}, "Pd 4d": {"electrons_per_atom": 9.2, "centre_eV": -3.9, "lower_mark_eV": -5.1, "upper_mark_eV": -2.3}, "Sb 5s": {"electrons_per_atom": 1.6, "centre_eV": -9.64, "lower_mark_eV": -10.5, "upper_mark_eV": -4.8}, "Sb 5p": {"electrons_per_atom": 3.7, "centre_eV": -2.97, "lower_mark_eV": -5.3, "upper_mark_eV": -0.7}}, "shares_within_0.3_eV_of_the_valence_band_top_percent": {"Ti 3d": 49, "Sb 5p": 25, "Hf 5d": 13, "Pd 4d": 7, "Sb 5s": 1, "the rest": 6}, "shares_within_0.3_eV_of_the_conduction_band_bottom_percent": {"Ti 3d": 67, "Pd 4d": 13, "Sb 5p": 10, "Hf 5d": 5, "Sb 5s": 1, "the rest": 3}, "shares_of_the_highest_filled_state_percent": {"Ti 3d": 65, "Hf 5d": 21, "Sb 5p": 7, "Pd 4d": 2, "the rest": 5}, "shares_of_the_lowest_empty_state_percent": {"Ti 3d": 60, "Pd 4d": 18, "Sb 5p": 14, "Hf 5d": 3, "the rest": 4}}, "structure": {"cell": {"a": 6.233, "c": 12.271}, "sites": [["Hf", "2a", 0, 0, 0], ["Ti", "4d", 0, 0.5, 0.25], ["Pd", "8i", 0.2405, 0.2405, 0.1317], ["Sb", "4c", 0, 0.5, 0], ["Sb", "4e", 0, 0, 0.2608]], "relaxed_in": "r²SCAN", "starting_structure": "a calculated one from the Open Quantum Materials Database"}, "ground_state": {"method": "r²SCAN", "program": "our DFT code", "energy_above_hull_meV_per_atom": 5, "magnetic_order": "none"}, "notes_on_the_results": {"notes": ["The remaining notes are on the crystal's structure and ground state.", "Without spin–orbit coupling, a narrow gap in r²SCAN of a compound of Sb, Te, Hg or Tl can be too wide as well as too narrow."]}, "run_times": {"this_property": ["Our DFT code, r²SCAN single point with density of states (11 atoms, 6×6×6 k-mesh, 10×10×10 k-mesh for the density of states): 32 s on 16 vCPUs (AMD EPYC)."]}}